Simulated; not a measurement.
{"formula": "VW4Mo3", "space_group": "Immm", "property": "electric field gradients and quadrupole couplings", "method": {"name": "r²SCAN", "program": "dft", "known_error": "In our tests on 74 crystals, 83 quadrupole couplings of various elements lay typically 10% from the measured ones, and within 25% four times in five, though small ones can be far off."}, "notes": ["The gradients are for atoms at rest. Vzz is the tensor's principal value of largest size. A coupling is the size of eQVzz/h, for the isotope's tabulated quadrupole moment Q (Stone, IAEA, INDC(NDS)-0833, 2021). A site's number counts its element's sites in the structure's order.", "Spin–orbit coupling is left out, which can move the gradients at and beside W. In our tests it moved some heavy elements' by next to nothing, and Bi's in Bi₂Se₃ by over half.", "We haven't compared a gradient at W1 and W2 with measurement, so the known error doesn't cover it."], "caution": "Some of these results are doubtful; see the notes after them.", "values": {"sites": {"V": {"Vzz_1e21_V_per_m2": -0.64, "asymmetry": 0.9, "Vzz_axis": "along b", "isotope": "51V", "quadrupole_coupling_size_MHz": 0.809, "highest_NQR_line_MHz": 0.158}, "W1": {"Vzz_1e21_V_per_m2": -1.66, "asymmetry": 0.02}, "W2": {"Vzz_1e21_V_per_m2": 0.86, "asymmetry": 0.11}, "Mo1": {"Vzz_1e21_V_per_m2": -1.82, "asymmetry": 0.53, "isotope": "95Mo", "quadrupole_coupling_size_MHz": 0.97, "highest_NQR_line_MHz": 0.278}, "Mo2": {"Vzz_1e21_V_per_m2": -0.45, "asymmetry": 0.58, "isotope": "95Mo", "quadrupole_coupling_size_MHz": 0.242, "highest_NQR_line_MHz": 0.069}}}, "structure": {"cell": {"a": 4.438, "b": 4.439, "c": 12.558}, "sites": [["V", "2a", 0, 0, 0], ["W", "4i", 0, 0, 0.2489], ["W", "4j", 0.5, 0, 0.3768], ["Mo", "2c", 0.5, 0.5, 0], ["Mo", "4j", 0.5, 0, 0.1236]], "relaxed_in": "r²SCAN", "starting_structure": "a calculated one from the Alexandria database"}, "ground_state": {"method": "r²SCAN", "program": "dft", "energy_above_hull_meV_per_atom": 6, "magnetic_order": "none"}, "notes_on_the_results": {"notes": ["By Löwdin's projections, V's d orbitals hold 3.88 electrons, and dxy + dx²−y² − (dxz + dyz)/2 − dz² is −0.03, with z along the axis of Vzz. These counts move charge from anions to cations, so they compare only between sites with like neighbours, and to about 0.03 electron. A positive imbalance makes Vzz more positive, but uneven p orbitals, which aren't counted, often outweigh it.", "At W1, W2, Mo1 and Mo2, a coarser mesh of k-points may change the gradient by up to a quarter, or by 0.04 × 10²¹ V/m² where it is small.", "Where the asymmetry is near 1, Vzz's sign and axis say little."]}, "run_times": {"this_property": ["r²SCAN single point with electric field gradients, 2 runs (8 atoms): 13 s (1,600 k-points) and 20 s (3,200 k-points) on 16 vCPUs (AMD EPYC).", "r²SCAN single point (8 atoms, 768 k-points): 37 s on 4 vCPUs (AMD EPYC).", "Together these used 11 vCPU-minutes."]}}